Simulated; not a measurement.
{"formula": "Y6Rh2Al", "space_group": "Immm", "property": "a calculation that gave no result", "of": {"calculation": "a search for hops corrected by DFT", "settings": {"ion": "Y", "by": "interstitial", "directions": 1}}, "method": {"name": "a search for hops corrected by DFT, for the crystal as relaxed in r²SCAN", "program": "UPET 0.3.1, and the DFT code"}, "structure": {"cell": {"a": 9.38, "b": 9.607, "c": 10.268}, "sites": [["Y", "8l", 0, 0.304, 0.2379], ["Y", "8m", 0.1913, 0, 0.1713], ["Y", "8n", 0.2844, 0.3206, 0], ["Rh", "4g", 0, 0.1723, 0], ["Rh", "4i", 0, 0, 0.3699], ["Al", "2b", 0, 0.5, 0.5], ["Al", "2d", 0.5, 0, 0.5]], "relaxed_in": "r²SCAN", "starting_structure": "a calculated one from the Alexandria database"}, "ground_state": {"method": "r²SCAN", "program": "dft", "energy_above_hull_meV_per_atom": 5, "magnetic_order": "none"}, "notes_on_the_results": {"notes": ["No barrier is given for interstitial Y, since what the learned potential takes for a saddle is, in DFT, lower than the place that it leads from, so the true saddle wasn't found. The search ran in the learned potential PET-MAD, in a supercell of 72 atoms that repeats every 13.4 Å, with the crystal's lattice held. The interstitial is neutral, since the crystal is a metal. As the potential relaxes it in this supercell, without DFT, the interstitial can rest in several forms. Form A is a pair of Y atoms 2.79 Å apart that share one Y1 site. Form B, which is 0.18 eV higher, is a pair of Y atoms 2.75 Å apart that share one Y2 site. Form C, which is 0.23 eV higher, is at (0.00, 0.25, 0.42), with 2 Rh at 2.81 to 2.95 Å, 3 Y at 2.88 to 2.93 Å and 1 Al at 2.98 Å. Form D, which is 0.23 eV higher, is a pair of Y atoms 2.84 Å apart that share one Y1 site. In r²SCAN, form B is the lowest, and form A is 0.25 eV higher, form C is 0.27 eV higher and form D is 0.28 eV higher. Energies are counted from the interstitial's lowest form, and the potential's values, in the same supercell, are in brackets. Those values, all of the potential's other figures below and the lengths of the hops come from structures that the potential relaxed and DFT didn't. The potential's figures are counted from its own lowest form, which it puts 0.18 eV below the one that is lowest in r²SCAN. The interstitial's hops calculated in r²SCAN are one from form B to form A, in which 3 atoms move together, by 1.82, 1.33 and 1.33 Å, with its saddle at 0.00 eV (0.20); one from form D to form D, of 1.23 Å along a, at 0.27 eV (0.26); one from form D to form D, in which 3 atoms move together, by 2.71, 1.33 and 1.33 Å, at 0.31 eV (0.28); one from form C to form D, of 1.33 Å, at 0.31 eV (0.27); one from form B to form C, in which 2 atoms move together, by 3.81 and 1.33 Å, at 0.47 eV (0.49); one from form A to form C, in which 2 atoms move together, by 3.59 and 1.33 Å, at 0.47 eV (0.52); one from form A to form D, in which 4 atoms move together, by 2.63, 2.21, 1.33 and 1.33 Å, at 0.48 eV (0.33); one from form A to form C, in which 3 atoms move together, by 2.63, 2.20 and 1.33 Å, at 0.48 eV (0.33); another from form A to form C, in which 3 atoms move together, by 2.63, 2.20 and 1.33 Å, at 0.49 eV (0.33); one from form D to form D, in which 3 atoms move, but not in step, by 2.94, 1.53 and 1.53 Å, at 0.66 eV (0.49); one from form C to form D, in which 3 atoms move together, by 2.58, 2.20 and 1.53 Å, at 0.66 eV (0.48); one from form D to form D, in which 4 atoms move together, by 2.58, 2.21, 1.53 and 1.33 Å, at 0.66 eV (0.48). The potential's own energies, on structures that it relaxed and DFT didn't, give 0.33 eV in this supercell. Taken as they stand, DFT's give a path along a at 0.47 eV. That figure fails a check, so it may be far off, and doesn't count as a value. DFT starts each form from the potential's structure, and can relax it into another, so two forms with one energy in DFT may have become the same. In the supercell the potential has 0.33 eV for the saddle that limits its own easiest path, and on the same structures, with no atom moved, a second potential, PET-OMat, has 0.19 eV."]}, "run_times": {"this_calculation": ["The learned potential PET-MAD, relaxations and nudged elastic bands for an interstitial's hops, then single points of the smaller cell in PET-OMat (73 atoms, at least 30 paths, minima and saddles relaxed again with 289 atoms): 55 min on 16 vCPUs (AMD EPYC).", "The learned potential PET-MAD, finite-difference Hessian to precondition DFT's steps, 16 runs (73 atoms): 43 to 75 s each on 4 vCPUs, summing to 16 min.", "r²SCAN single point, 78 runs (73 atoms, 3×3×3 k-mesh): 65 s to 7.7 min each on 16 vCPUs, summing to 4.3 h.", "Together these used 84 vCPU-hours."]}}